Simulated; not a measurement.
{"formula": "MgMoTeO6", "space_group": "P2_12_12", "property": "point defect", "of": {"defect": "O vacancy", "site": ["O", "4c", 0.1492, 0.2831, 0.5721]}, "method": {"name": "HSE06 supercell at one k-point, with the atoms held where r²SCAN+rVV10 left them after a search in PBEsol, and corrected for its size", "program": "VASP 6.6.1, with our DFT code for the band gap and the permittivities, and pydefect 0.10.1 for the correction", "known_error": "Seven anion vacancies' levels were 0.5 eV from measured ones on average."}, "notes": ["Only the nearest neighbours are listed, so longer bonds may be left out.", "In such a compound of Mo, HSE06's gap may be too wide as well as too narrow, and the levels' depths err with it.", "The remaining notes are on the crystal's structure and ground state.", "In a wide-gap oxide of Ti, V, Nb, Ta, Mo or W, the gap in r²SCAN+rVV10 is typically 0 to 15% below the measured edge of absorption, by our tests."], "caution": "Some of these results are doubtful; see the notes after them.", "structure": {"cell": {"a": 5.02, "b": 5.255, "c": 8.816}, "sites": [["Mg", "2a", 0, 0, 0.0317], ["Mo", "2b", 0, 0.5, 0.6889], ["Te", "2b", 0, 0.5, 0.2465], ["O", "4c", 0.1492, 0.2831, 0.5721], ["O", "4c", 0.2233, 0.671, 0.1065], ["O", "4c", 0.2346, 0.1733, 0.2068]], "relaxed_in": "r²SCAN+rVV10", "starting_structure": "a measured one from the Crystallography Open Database"}, "values": {"host_band_gap_eV": 4.19, "stable_charges": [2, 1, -2], "transition_levels": [{"charges": "+2/+1", "above_valence_band_eV": 2.59, "below_conduction_band_eV": 1.6}, {"charges": "+1/-2", "above_valence_band_eV": 3.54, "below_conduction_band_eV": 0.65}]}, "ground_state": {"method": "r²SCAN+rVV10", "program": "our DFT code", "energy_above_hull_meV_per_atom": 11, "magnetic_order": "none"}, "notes_on_the_results": {"notes": ["Charges from +2 to −2 were calculated, in a supercell of 72 atoms whose images lie 10.3 Å apart. There, at one mean-value k-point, away from Γ, VASP relaxed eleven defect structures with PBEsol, and then, with r²SCAN+rVV10, the best at each charge that the defect held. A relaxation stops, often at its first step in the second functional, once it is predicted to gain under 4 meV more in the first or 8 meV in the second, and that gain is counted. One that runs out of steps may have up to 50 meV left. The size correction (after Kumagai and Oba) uses a static permittivity of 6 to 21 by axis. Of three sites it is on the one that is lowest at a charge of +2, by 0.06 and 0.63 eV in PBEsol. Its other charges were started only there, and on another site its levels may differ.", "VASP then ran HSE06 on five of the defect's structures and on the perfect cell, with the atoms held. Those are the states that were stable in r²SCAN or might become so, and the hybrid hasn't tested any other charge. The valence-band top is the perfect cell's highest level, moved by r²SCAN's step from its k-point to the true top, and the gap of 4.2 eV is HSE06's by our DFT code. These values leave out spin–orbit coupling, which narrows the ground state's gap by 0.03 eV.", "As the Fermi level rises through the gap, the defect's charge goes from +2 to +1, then −2. (+2/+1) lies 2.59 eV above the valence-band top and 1.60 eV below the conduction-band bottom. (+1/−2) lies 3.54 eV above the valence-band top and 0.65 eV below the conduction-band bottom. It takes more than one electron at once (negative U), and there the charge 0 lies 0.10 eV higher and −1 lies 0.24 eV higher.", "Counting from the valence-band top, the study from r²SCAN+rVV10's energies, in the same gap, has (+2/+1) at 2.74 eV; (+1/−2) at 3.34 eV.", "At a charge of +2, its nearest Mo (at first 1.71 Å away) moves about 0.85 Å outwards. At a charge of +1, with one unpaired electron and 83% of the atoms' spin on one Mo, its nearest Mo (at first 1.71 Å away) moves about 0.85 Å outwards. At a charge of −2, one Te atom nearby moves 1.2 Å towards the site, and then has 1 O at 1.99 Å.", "At a charge of +1, HSE06 leaves a force of 1.0 eV/Å, net of any in the perfect cell, on an atom, so that state might gain up to some tenths of an eV by relaxing."]}, "run_times": {"this_property": ["Our DFT code, r²SCAN single point, 2 runs (18 atoms): 19 s (48 k-points) and 27 s (150 k-points) on 4 vCPUs (AMD EPYC).", "Our DFT code, r²SCAN single point with band energies (18 atoms, 48 k-points, bands at 72 k-points): 12 s on 16 vCPUs (AMD EPYC).", "Our DFT code, r²SCAN single point with band energies, 3 runs (18 atoms): from 19 s (48 k-points, bands at 27 k-points) to 22 s (72 k-points, bands at 4 k-points) on 4 vCPUs (AMD EPYC), summing to 63 s.", "Our DFT code, HSE06 single point with band energies (18 atoms, 24 k-points, bands at 6 k-points): 81 s on 16 vCPUs (AMD EPYC).", "Our DFT code, r²SCAN DFPT Γ-point phonons, permittivity and Born charges with their ground state (18 atoms, 48 k-points, further k-points of its own for the field's response): 58 s on 16 vCPUs (AMD EPYC).", "pydefect, finite-size charge corrections, 18 runs: 2 to 3 s each on 4 vCPUs, summing to 42 s.", "Its runs, timed or not, include those on the perfect crystal, and the semilocal search for the defect's structures."]}}